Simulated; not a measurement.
{"formula": "Pr", "space_group": "P6_3/mmc", "property": "optical response and colour of a metal", "method": {"name": "r²SCAN", "program": "our DFT code", "known_error": "In our tests on 21 metals, its reflectance near 633 nm missed the measured one by 4 percentage points in the median, but by 19 to 28 in copper, TiN and AuAl₂, and in an earlier test by 38 in VN."}, "notes": ["The spectrum is that of independent particles, without local fields or spin–orbit coupling. The free electrons' damping isn't calculated, but taken as 0.1 eV. The transitions between bands are smeared by 0.1 eV, and their lifetimes, which would smooth peaks and dips, are left out.", "The 4f electrons of Pr are held in the core, so every transition from or to them is missing.", "The remaining notes are on the crystal's structure and ground state.", "Pr is calculated as trivalent, with its 4f electrons held in the core, so their moment and levels are left out. Its PAW file is pslibrary's, regenerated with an added f projector that was set by agreement with VASP."], "caution": "Some of these results are doubtful; see the notes after them.", "structure": {"cell": {"a": 3.768, "c": 6.089}, "sites": [["Pr", "2c", "1/3", "2/3", 0.25]], "relaxed_in": "r²SCAN", "starting_structure": "a calculated one from the Materials Project"}, "values": {"unscreened_plasma_energy_of_free_electrons_eV": null, "reflectance_percent": null, "colour_CIELAB": null}, "ground_state": {"method": "r²SCAN", "program": "our DFT code", "energy_above_hull_meV_per_atom": 26, "magnetic_order_without_4f_moments": "ferromagnetic"}, "notes_on_the_results": {"notes": ["Our DFT code's run for the spectrum lost most of the crystal's weak moments, so these figures aren't those of its magnetic state. They aren't given as values.", "The free electrons' plasma energy is 4.75 eV (4.4 across c and 5.4 along c). The plasmon is given for light polarised along c, where the crystal conducts best. With the transitions between bands, the lowest plasmon lies at 8.14 eV, where that polarisation's ε₁ rises through zero and ε₂, with the free electrons' part, is 0.79.", "The transitions between bands give a mean ε₂ of 39 at 0.5 eV, 41 at 1 eV, 21 at 2 eV, 9.6 at 3 eV and 2.5 at 5 eV. Up to 8 eV, it has a local peak of 2.1 at 6.9 eV. For light polarised along c, their ε₂ is already over 1 at 0.3 eV, the lowest energy that is looked at, so no onset is given. A clear window, in which it stays under 1 just above the plasmon, is looked for only where the plasmon lies under 5 eV.", "At 633 nm (1.96 eV) the mean ε is −9.3 + 22i, so that −ε₁/ε₂ is 0.42, and a flat surface reflects 64%, as a mean over polarisations. By axis it reflects 63% across c and 68% along c, a contrast of 5 points.", "It reflects 63% at 450 nm, 64% at 550 nm and 65% at 650 nm, with a dip to 63% at 449 nm. In daylight that is a lightness L* of 84, with a* = 0 (red is positive and green negative) and b* = 0 (yellow is positive and blue negative), for a chroma of 0.", "An opaque piece absorbs 34% of sunlight (AM1.5G), and a free film 10 nm thick, with its ε averaged over directions, would pass 21% of daylight.", "A sphere of it in water, far smaller than the wavelength, has a cross-section for absorption, in μm² for each μm³, of 15 from 400 to 700 nm and 4.2 from 700 to 1350 nm, as means over photon energy. It has no strong, clear peak between 0.5 and 5 eV, but rises to 208 by 5 eV. The sphere's plasmon needs ε₁ near −3.5 and a small ε₂.", "From 800 to 2500 nm the transitions between bands give a mean ε₂ of 38. Within that range their ε₂ is 39 at 0.5 eV, 39 at 0.75 eV, 41 at 1 eV, 36 at 1.25 eV and 33 at 1.5 eV.", "From 0.75 eV to 1.03 eV, ε₁ is negative for one polarisation and positive for another. But to count as hyperbolic it has to be larger in size than ε₂ in both, and no such range is 0.05 eV wide. Within that stretch it comes nearest at 0.88 eV, where ε is 5.7 + 44i across c and −27 + 46i along c.", "The remaining notes are on the crystal's structure and ground state.", "The crystal's relaxation began in space group Cmcm with 2 atoms in the primitive cell, and ended within 0.03 Å of the higher symmetry of space group P6_3/mmc.", "Another structure of this formula, a measured one (COD 9008527) in space group P6_3/mmc too but with its atoms arranged differently, lies 26 meV per atom below the crystal.", "DFT often gives a metal weak moments, outside its 4f shells, that the real one lacks, so this one's may not be real. In the real crystal, ordered 4f spins can induce such weak moments, and set their order."]}, "run_times": {"this_property": ["Our DFT code, r²SCAN single point with independent-particle optics (2 atoms, 2,800 k-points, 31 empty bands, k·p interpolation between the k-points, spin-polarised): 11 min on 4 vCPUs (AMD EPYC)."]}}